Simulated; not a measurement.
{"formula": "Li2Co3MnO8", "space_group": "C2/m", "property": "relaxed structure and formation energy", "method": {"name": "r²SCAN+U (U = 2.3 eV on Co and 1.7 eV on Mn)", "program": "dft", "known_error": "On oxides and halides with a U in our tests, it missed measured formation enthalpies by 0.03 eV per atom and volumes by 1% on average. Its competing phases and elements may have used any of our builds. Put on one zero, their energies agreed within 0.13 meV per atom in nine of ten, but about one magnetic run in fifty ended in another state."}, "notes": ["A learned potential took the relaxation's first steps, and DFT finished it. No distortion of lower symmetry was looked for, except any that an order of spins or orbitals brings, so the crystal may be unstable against one.", "The hull is built from a list of measured and predicted phases of these elements, in the same method. Most of those were relaxed by a learned potential and then loosely by DFT, which in a few left the potential's cell as it was.", "The energies of the metals with a U, and of O₂, F₂ and Cl₂, each have a shift that is fitted to measured formation enthalpies.", "A label such as Co1 counts that element's sites, in the structure's order.", "The formation energy is relative to bcc Li, Co's fitted energy, Mn's fitted energy and O₂'s fitted energy.", "Its gap is called direct or indirect in the zone of the magnetic cell, which is twice as large as the crystal's primitive cell and folds its bands.", "In our tests on oxides, the gap in r²SCAN with a U missed measured ones by 0.5 eV on average, and was about as often too wide as too narrow.", "r²SCAN+U can choose the wrong magnetic order, or give one to a crystal that really has none.", "With a U, an order of the d orbitals can distort a crystal far more than it really does."], "caution": "Some of these results are doubtful; see the notes after them.", "structure": {"cell": {"a": 9.783, "b": 5.679, "c": 5.659, "beta": 125.31}, "sites": [["Li", "4i", 0.3712, 0, 0.1184], ["Co", "2a", 0, 0, 0], ["Co", "4f", 0.25, 0.25, 0.5], ["Mn", "2c", 0, 0, 0.5], ["O", "4i", 0.2333, 0, 0.2606], ["O", "4i", 0.2359, 0, 0.7101], ["O", "8j", 0.0108, 0.2231, 0.2587]], "relaxed_in": "r²SCAN+U (U = 2.3 eV on Co and 1.7 eV on Mn)", "before_relaxation": {"source": "a calculated one from the Materials Project", "space_group": "R-3m", "cell": {"a": 5.818, "c": 14.208}, "sites": [["Li", "6c", 0, 0, 0.3747], ["Co", "9d", 0.5, 0, 0.5], ["Mn", "3a", 0, 0, 0], ["O", "6c", 0, 0, 0.2381], ["O", "18h", 0.148, 0.852, 0.0863]]}}, "values": {"formation_energy_eV_per_atom": -1.607, "energy_above_hull_meV_per_atom": 7, "band_gap_eV": 1.34, "gap_is_direct": false, "least_direct_gap_eV": 1.39, "density_g_per_cm3": 4.84, "volume_Å3_per_atom": 9.16, "magnetic_order": "antiferromagnetic", "kind_of_order_is_decided_in_this_method": true, "net_moment_μB_per_formula_unit": 0.0, "dimensions_of_bonding": 3, "is_polar": false, "nearest_neighbours_Å": {"Co–O": 1.87, "Li–O": 1.89, "Mn–O": 1.89}, "neighbours": {"Li": "4 O (1 at 1.89 and 3 at 1.93 Å) [LiO₄ tetrahedron]", "Co1 and Co2": "6 O at 1.87 to 1.92 Å [CoO₆ octahedron, angles 82 to 98°]", "Mn": "6 O (2 at 1.89 and 4 at 1.91 Å) [MnO₆ octahedron, angles 83 to 97°]", "O1": "3 Co (1 at 1.87 and 2 at 1.90 Å) and 1 Li at 1.93 Å", "O2 and O3": "1 Li at 1.89 to 1.93 Å, 1 Mn at 1.89 to 1.91 Å and 2 Co at 1.89 to 1.92 Å"}, "shortest_distances_of_other_pairs_Å": {"Co–Mn": 2.83, "Co–Co": 2.83, "Li–Mn": 3.28, "Li–Co": 3.29, "Li–Li": 3.44}, "lowest_mixture_of_other_formulas": [{"formula": "LiCoMnO4", "space_group": "Imma", "share_of_atoms": 0.5, "formation_energy_eV_per_atom": -1.821, "structure_is_from": "the Materials Project"}, {"formula": "LiCoO2", "space_group": "R-3m", "share_of_atoms": 0.286, "formation_energy_eV_per_atom": -1.699, "structure_is_from": "the Materials Project"}, {"formula": "Co3O4", "space_group": "Fd-3m", "share_of_atoms": 0.167, "formation_energy_eV_per_atom": -1.309, "structure_is_from": "the Materials Project"}, {"formula": "O2", "share_of_atoms": 0.048}], "energy_above_that_mixture_meV_per_atom": 7}, "notes_on_the_results": {"notes": ["The crystal's structure is within 0.1 Å of space group R-3m.", "The crystal's relaxation began in space group R-3m with 14 atoms in the primitive cell, and didn't keep that symmetry.", "Through its 4 O, Li shares corners with 9 Co and 3 Mn. Through its 6 O, each Co shares edges with 4 Co and 2 Mn, and corners with 6 Li. Through its 6 O, Mn shares edges with 6 Co, and corners with 6 Li.", "Another structure of this formula, one from the Materials Project in space group P4_332, lies 3 meV per atom below the crystal, which counts as a tie, and has nearly the same volume.", "Occupations of the d shells' natural orbitals, out of 1 for each spin, with U = 2.3 eV on Co and 1.7 eV on Mn: Co2, 0.99 × 3, 0.34, 0.33 in both spins; Co1, majority 1.00 × 3, 0.55 × 2 and minority 0.99 × 2, 0.43, 0.39, 0.16; Mn, majority 0.99 × 3, 0.50 × 2 and minority 0.34, 0.32, 0.12, 0.11, 0.10.", "The electrons with a U may settle in several states, and this is the lowest that a search found in this cell. The orbitals with a U have less symmetry than the starting structure, and the atoms were free to follow."]}, "run_times": {"relaxation_and_ground_state": ["r²SCAN+U single point, 23 runs: from 10 s (14 atoms, 4×4×4 k-mesh, light settings) to 57 s (14 atoms, 4×4×4 k-mesh, spin-polarised) on 4 vCPUs (Intel Xeon), summing to 13 min.", "r²SCAN+U single point, 11 runs (spin-polarised): from 8 s (28 atoms, 32 k-points, light settings) to 46 s (14 atoms, 192 k-points, light settings) on 16 vCPUs, summing to 3.8 min.", "r²SCAN+U search for the lowest filling of the orbitals, 4 runs (spin-polarised, light settings): from 89 s (28 atoms, 15 k-points) to 9.2 min (14 atoms, 16 k-points) on 4 vCPUs (Intel Xeon), summing to 22 min.", "r²SCAN+U relaxation, 5 runs (spin-polarised): from 22 s (14 atoms, 5×5×5 k-mesh, 5 steps) to 2.6 min (14 atoms, 300 k-points, 14 steps) on 16 vCPUs, summing to 6.4 min.", "r²SCAN+U single point with band energies, 2 runs (28 atoms, 192 k-points, spin-polarised): 56 s (bands at 10 k-points) and 79 s (bands at 87 k-points) on 16 vCPUs (Intel Xeon).", "Together these used 5.6 vCPU-hours."]}}